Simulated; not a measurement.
{"formula": "BaPbI", "space_group": "R-3m", "property": "relaxed structure and formation energy", "method": {"name": "r²SCAN+rVV10", "program": "our DFT code", "known_error": "On layered crystals in our tests, it missed measured formation enthalpies by 0.08 eV per atom and volumes by 1.9% on average. Its competing phases and elements may have used any of our builds. Put on one zero, their energies agreed within 0.13 meV per atom in nine of ten, but about one magnetic run in fifty ended in another state."}, "notes": ["A learned potential took the relaxation's first steps, and DFT finished it. No distortion of lower symmetry was looked for, except any that an order of spins or orbitals brings, so the crystal may be unstable against one.", "The values with spin–orbit coupling rest on a further run, with no atom moved. All the others leave it out. In our tests on six compounds, our DFT code and VASP differed by 0.01 eV per atom on average in the coupling's effect on the formation energy.", "The hull is built from a list of measured and predicted phases of these elements, in the same method. Most of those were relaxed by a learned potential and then loosely by DFT, which in a few left the potential's cell as it was.", "Without spin–orbit coupling, which lowers free atoms of Tl, Pb, Bi and Po, the cohesive energy is too high.", "The formation energy is relative to bcc Ba, fcc Pb and solid I₂.", "Our list of phases has no other structure of this formula, so none was compared.", "Its two gaps alone don't show whether spin–orbit coupling has inverted the bands."], "caution": "Some of these results are doubtful; see the notes after them.", "values": {"formation_energy_eV_per_atom": -1.294, "energy_above_hull_meV_per_atom": 75, "cohesive_energy_eV_per_atom": 3.56, "band_gap_eV": 0.0, "states_at_fermi_level_per_eV_per_atom": 0.07, "unenhanced_sommerfeld_coefficient_mJ_per_K2_per_mol_of_atoms": 0.15, "density_g_per_cm3": 6.01, "volume_Å3_per_atom": 43.4, "magnetic_order": "none", "formation_energy_with_spin_orbit_eV_per_atom": -1.309, "band_gap_with_spin_orbit_eV": 0.2, "dimensions_of_bonding": 2, "is_polar": false, "nearest_neighbours_Å": {"Pb–Pb": 3.12, "Ba–I": 3.41}, "neighbours": {"Ba": "3 I at 3.41 Å and 3 Pb at 3.52 Å", "Pb": "3 Pb at 3.12 Å and 3 Ba at 3.52 Å", "I": "3 Ba at 3.41 Å [IBa₃ trigonal pyramid]"}, "lowest_mixture_of_other_formulas": [{"formula": "BaPb2", "space_group": "P-3m1", "share_of_atoms": 0.5, "formation_energy_eV_per_atom": -0.642, "structure_is_by_analogy": true}, {"formula": "BaI2", "space_group": "Pnma", "share_of_atoms": 0.5, "formation_energy_eV_per_atom": -2.096, "structure_is_from": "the Materials Project"}], "energy_above_that_mixture_meV_per_atom": 75}, "structure": {"cell": {"a": 4.938, "c": 36.996}, "sites": [["Ba", "6c", 0, 0, 0.0728], ["Pb", "6c", 0, 0, 0.3504], ["I", "6c", 0, 0, 0.2099]], "relaxed_in": "r²SCAN+rVV10", "before_relaxation": {"source": "a calculated one from the Alexandria database", "space_group": "R-3m", "cell": {"a": 5.024, "c": 38.606}, "sites": [["Ba", "6c", 0, 0, 0.0708], ["Pb", "6c", 0, 0, 0.3497], ["I", "6c", 0, 0, 0.2141]]}}, "notes_on_the_results": {"notes": ["The states at the Fermi level are averaged over about 0.1 eV. Its bands overlap so little that this average may be what gives it most of them, so they and the Sommerfeld coefficient are only rough.", "Through its 3 I, Ba shares corners with 6 Ba (Ba–I–Ba 93°). That count leaves out Pb.", "The strongest bonds, judged by their lengths, form layers, and the shortest contact between those is I–I at 4.28 Å.", "No moments survive from a start with parallel spins.", "It has no gap, as the valence and conduction bands overlap, by at least 0.06 eV.", "Its bands, in r²SCAN+rVV10, touch or overlap only slightly, and that functional can close a real gap."]}, "run_times": {"relaxation_and_ground_state": ["The learned potential PET-MAD, first guess at the structure, which DFT may not use (6 atoms): 14 s on 4 vCPUs (AMD EPYC).", "Our DFT code, r²SCAN+rVV10 single point, 3 runs (6 atoms): from 6 s (144 k-points, light settings) to 8 s (49 k-points, spin-polarised) on 4 vCPUs, summing to 21 s.", "Our DFT code, r²SCAN+rVV10 relaxation, 3 runs (6 atoms): from 6 s (100 k-points, 6 steps) to 12 s (432 k-points, 4 steps) on 16 vCPUs, summing to 26 s.", "Our DFT code, r²SCAN+rVV10 single point with band energies, 2 runs (6 atoms, 242 k-points): 9 s (bands at 19 k-points) and 14 s (bands at 105 k-points) on 4 vCPUs.", "Our DFT code, r²SCAN+rVV10 single point with band energies, 2 runs (6 atoms, 242 k-points): 7 s (bands at 45 k-points) and 14 s (bands at 327 k-points) on 16 vCPUs (AMD EPYC).", "Our DFT code, r²SCAN+rVV10 single point with density of states (6 atoms, 100 k-points, 800-point k-mesh for the density of states): 25 s on 4 vCPUs (Intel Xeon).", "Our DFT code, r²SCAN+rVV10+SOC single point with density of states (6 atoms, 100 k-points, 800-point k-mesh for the density of states): 43 s on 16 vCPUs (AMD EPYC).", "Our DFT code, r²SCAN+rVV10+SOC single point with band energies (6 atoms, 100 k-points, bands at 11 k-points): 17 s on 4 vCPUs (Intel Xeon 6975P-C).", "Our DFT code, r²SCAN+rVV10+SOC single point with band energies (6 atoms, 100 k-points, with a search for the band edges over many further k-points): 11 s on 16 vCPUs (AMD EPYC).", "Together these used 34 vCPU-minutes."]}}